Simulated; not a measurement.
{"formula": "BiPO4", "space_group": "P2_1/m", "property": "orbital make-up of the electronic states", "method": {"name": "r²SCAN, with Löwdin's projections of the states", "program": "our DFT code", "known_error": "In our tests on 61 crystals, our DFT code and VASP agreed within 0.05 eV on a centre and 1 point on a share nine times in ten, but another choice of orbitals often changes a share by 10 to 60% of itself, and typically moves a centre by 0.1 eV, or by 0.3 for an early metal's d and 0.7 for a metal's p."}, "notes": ["Our DFT code projects the states on free atoms' orbitals, made orthogonal by Löwdin's method, and our own script averages over energy, so counts and shares are approximate.", "A shell's centre is the mean energy of the middle 80% of its filled states, over all its element's atoms, and its marks are the means around their 10% and 90% points. Its count includes its share of the bonds, so a formally empty shell has one too.", "What a shell has below the lowest energy that is counted, as in the 2s bands of N, O and F, is left out, so its count can be short.", "Energies are from the valence-band top, and states are counted down to −12 eV, or −17 for Bi 6s. A shell may have gaps between its marks, so its centre is a mean and needn't be a level. Weight in a distant band can pull a mark far out, and the centre too.", "The shares of the highest filled and the lowest empty state are means over any states that are degenerate with them. Those within 0.3 eV can differ, since a flatter band nearby can outweigh that state.", "The rest of the states lies in shells that aren't named, such as most elements' outer s, or in no orbital, as between the atoms.", "These states are calculated without spin–orbit coupling, which would split Bi 6p.", "The remaining notes are on the crystal's structure and ground state.", "With spin–orbit coupling a gap in r²SCAN is usually too narrow, so it needn't be nearer the real one than the gap without."], "values": {"filled_shells": {"Bi 6s": {"electrons_per_atom": 1.9, "centre_eV": -7.78, "lower_mark_eV": -10.3, "upper_mark_eV": -1.0}, "Bi 6p": {"electrons_per_atom": 1.2, "centre_eV": -4.3, "lower_mark_eV": -7.0, "upper_mark_eV": -1.4}, "P 3p": {"electrons_per_atom": 1.0, "centre_eV": -5.04, "lower_mark_eV": -6.5, "upper_mark_eV": -2.9}, "O 2p": {"electrons_per_atom": 5.0, "centre_eV": -2.86, "lower_mark_eV": -6.6, "upper_mark_eV": -0.7}}, "shares_within_0.3_eV_of_the_valence_band_top_percent": {"O 2p": 82, "Bi 6s": 13, "Bi 6p": 3, "the rest": 2}, "shares_within_0.3_eV_of_the_conduction_band_bottom_percent": {"Bi 6p": 72, "O 2p": 7, "P 3p": 3, "Bi 6s": 1, "the rest": 17}, "shares_of_the_highest_filled_state_percent": {"O 2p": 77, "Bi 6s": 17, "Bi 6p": 4, "the rest": 2}, "shares_of_the_lowest_empty_state_percent": {"Bi 6p": 75, "P 3p": 4, "O 2p": 3, "the rest": 18}}, "structure": {"cell": {"a": 4.729, "b": 7.105, "c": 4.883, "beta": 96.71}, "sites": [["Bi", "2e", 0.1627, 0.25, 0.1398], ["P", "2e", 0.6934, 0.25, 0.6258], ["O", "2e", 0.3676, 0.25, 0.6049], ["O", "2e", 0.764, 0.25, 0.3239], ["O", "4f", 0.174, 0.5801, 0.2095]], "relaxed_in": "r²SCAN", "starting_structure": "a measured one from the Crystallography Open Database"}, "ground_state": {"method": "r²SCAN", "program": "our DFT code", "energy_above_hull_meV_per_atom": 0, "magnetic_order": "none"}, "notes_on_the_results": {"notes": ["The remaining notes are on the crystal's structure and ground state.", "Without spin–orbit coupling, a wide gap in r²SCAN of an oxide of Bi is typically within about 10% of the measured edge of absorption."]}, "run_times": {"this_property": ["Our DFT code, r²SCAN single point with density of states (12 atoms, 120 k-points, 1,152-point k-mesh for the density of states): 26 s on 16 vCPUs (AMD EPYC)."]}}